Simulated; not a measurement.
{"title": "Selective deposition: binding and first reactions of Ru(EtCp)₂ [bis(ethylcyclopentadienyl)ruthenium] on amorphous TiO₂ with 4.1 OH per nm²", "notation": "A star marks what is bound to the surface. EtCp is ethylcyclopentadienyl.", "series": [{"series": "Selective deposition: Ru(EtCp)₂ [bis(ethylcyclopentadienyl)ruthenium] on each surface", "what_changes": "the surface"}, {"series": "Selective deposition: each precursor on amorphous TiO₂ with 4.1 OH per nm²", "what_changes": "the precursor"}], "method": {"slab": "The slab is a free film of fixed area, which a learned potential quenched from the melt and r²SCAN+rVV10 relaxed. Its lower part is held, and its back is bare. r²SCAN+rVV10 chose the places of three split water molecules on top, and found none of the potential's annealed forms lower. For this record DFT relaxed all but the 47 held atoms of the slab's 117 (Ti₃₆H₆O₇₅), in a periodic cell of 13.00 by 13.00 Å at 120° (1.46 nm²) that is 35 Å high.", "dft": "Plane-wave PAW DFT, with a cutoff of 540 eV (around which the plane waves fade out), the Γ point alone, Gaussian smearing of 0.01 eV and a dipole correction. Each gas is one molecule in a box, at the same cutoff. Structures were converged on r²SCAN+rVV10's own forces, to 0.03 eV/Å unless a doubt says otherwise, by our optimiser, in which a learned potential only chooses the next point. Each energy is then a single point with a search for lower electronic states, magnetic ones included. The values in HSE06-D3(BJ), optB88-vdW and rev-vdW-DF2 are such single points on r²SCAN+rVV10's structures, and not those methods' own minima or saddles. ωB97M-V was run only where r²SCAN+rVV10 gives the slab a gap of over 1.2 eV in all the states concerned.", "search_for_poses": "Poses of the whole molecule were proposed by the learned potential PET-MAD-S 1.6.0 and another learned potential, from 240 starts and by brief heating. DFT relaxed 6 of the lowest. The bound state is the lowest that stayed whole, of those and of the reactions' own starts, and a lower one may exist.", "search_for_reactions": "The sorts of reaction were chosen by rule, from the molecule's groups and the face's sites. Each was searched with the potential PET-MAD (PET-MAD-S 1.6, learned from r²SCAN without spin), with D3(BJ) added, from many docked starts at a few sites of each kind and from the lowest poses, by climbing from half-made bonds and by driving them. A second search with a learned potential proposed further paths. DFT followed the likeliest paths of the likeliest sorts, going by their tops and by how firmly their products are held. A product is its own path's, and a lower one may lie at another site. A saddle has a negative curvature in DFT, and was followed down on both sides. No barrier was searched for between the gas, the bound state and a path's own start. A lower path, or another reaction altogether, may exist.", "warnings": "The optimiser's points go through the program's interface for dynamics, which can warn of a trajectory's energy whenever the search jumps to an unrelated structure. A real change of electronic state at a given structure shows against its single point, and is then listed as a doubt.", "states": "All of these are r²SCAN+rVV10's, unless a key names another method. An atom's number is its place in the cell, and a bonded neighbour is any atom within about 1.3 times the sum of the covalent radii, which at a saddle can be a mere contact. Energies count from the surface before the step, with any arriving gas far away. An imaginary wavenumber is from DFT's curvature along a direction that the optimiser's model gave, so its size is a lower limit. A slab's gap and edges are those of the whole thin slab at its k-points, surface states and underside included, so they aren't the material's own. Where a molecule has no bound empty level, its LUMO is a state of its box. The dipole is the whole cell's, and is positive where its positive end is on top. Lists of vibrations hold the other atoms still, and so can give a smaller imaginary one. Positions are those of the molecule and the atoms that hold it, with the vacuum along +z."}, "known_errors": ["This method's transition states missed our check against measurements: r²SCAN+rVV10 put 18 of 19, mostly of small molecules on silicon and metals, lower against the gas than experiments do, and was off by 0.38 eV on average (76% of their mean size, or 3.7 decades in a rate at 250 °C), and rev-vdW-DF2 by 0.30 eV (59%). A second check judged r²SCAN+rVV10's mean errors by pass marks that we fixed beforehand. Its measurements are mostly of small molecules, and its desorptions mostly of weakly bound ones, near 200 K. The 55 free-energy barriers to desorption from metals were 22% off, mostly too high, which passes, but is no better than guessing one value for all (rev-vdW-DF2 was 30% off, mostly too low, and misses). Without Au and Ag r²SCAN+rVV10's error is 32%, which would miss. The 31 on bare oxides and graphite were 18% off, which passes (rev-vdW-DF2 was 29% off, and misses). The 20 prefactors of desorption were 1.5 decades off, mostly too high, which only just passes, but is no better than guessing one value for all. The 16 free-energy barriers to a first reaction on metals were 26% off, mostly too low, which misses (rev-vdW-DF2 was 26% off, mostly too low, and misses). The 14 free-energy barriers to a layer's decomposition on metals were 51% off, mostly too high, which misses, and is no better than guessing one value for all (rev-vdW-DF2 was 50% off, and misses). The worst was four times too high, in a perfect layer that left its fragments no free site, and 3 more layers gave no value. The 10 chances that a precursor reacts at a collision were 4.2 decades off, too high in 8, which misses, and is no better than guessing one value for all (rev-vdW-DF2 was 4.0 decades off, too high in 8, and misses). About half of those references are our estimates from the dose that saturates a face, whereas the calculation is for its best site. The 12 chances that H₂ or CH₄ reacts at a collision with a metal were 1.6 decades off, too high in 12, which passes (rev-vdW-DF2 was 1.0 decades off, too high in 10, and passes). The 43 full layers' densities were 27% off, which misses. On metals the outcome was right for 42 of 43 molecules that react on heating, and 18 of 27 that leave whole, which misses. Another 5 of its slowest cases hadn't ended. No rate was checked for a precursor of Mo, Ru or Hf, on a native oxide, or for any precursor on a layer.", "In r²SCAN+rVV10, 39 bound states moved by 0.02 eV on average (1% of the binding), and by 0.2 eV at most. The tops of 34 fastest reactions moved by 0.11 eV (11% of the barrier): four were lower by 0.1 to 0.5 eV, and three were higher, the worst by 0.8 and 1.2 eV. Once a slower reaction's top fell by 0.5 eV, which made it the fastest. Both searches share their potentials and their rules for sites, so they can miss the same path.", "Outside the rates, energies are electronic ones, extrapolated to no smearing, with no zero-point, thermal or entropy terms and no spin–orbit coupling. They hold for this slab and coverage, and the slab's size wasn't varied for this case.", "The face is one ideal slab, without steps, defects or impurities other than any that its description names, and it carries one such molecule in each cell.", "These are calculated steps on ideal slabs, and no forecast of whether or where a film grows, even where the methods agree. A rule that we built on such steps called 22 of 50 published cases of selective deposition rightly (44%), where always saying “no selectivity” gets 25."], "binding": {"value": {"quantity": "adsorption energy, which is negative where it binds. With its sign turned it's the barrier to desorption, if none lies in the way of adsorption", "eV": {"r²SCAN+rVV10": -1.26, "HSE06-D3(BJ)": -1.48, "optB88-vdW": -1.44, "rev-vdW-DF2": -1.1}, "agreement": "The slab's 4 methods with dispersion agree on the sign, and span 0.38 eV, or 30% of r²SCAN+rVV10's value."}, "relaxed_poses_above_the_lowest_in_r²SCAN+rVV10_eV": "0.00, 0.00, 0.04, 0.04, 0.11, 0.22. These are the relaxations' own energies, before any search for a lower magnetic state.", "shortest_distances_Å": {"its Ru to the face's H": 2.48}, "states": {"the surface alone": {"bonded_neighbours_Å": {"H111": "O81 0.97", "H116": "O115 0.96"}, "bader_charges_e": {"H111": 0.61, "H116": 0.6}, "gap_eV": {"r²SCAN+rVV10": 3.22, "HSE06-D3(BJ)": 4.4}, "band_edges_from_the_vacuum_eV": {"r²SCAN+rVV10": {"highest_filled": -7.82, "lowest_empty": -4.6}, "HSE06-D3(BJ)": {"highest_filled": -8.55, "lowest_empty": -4.15}}, "dipole_e_Å": 0.3}, "the free molecule": {"bonded_neighbours_Å": {"Ru118": "10 C at 2.18 to 2.19", "C123": "H132 1.08, C124 1.43, C120 1.43, Ru118 2.18"}, "bader_charges_e": {"Ru118": 0.66, "C123": -0.12}, "homo_lumo_gap_eV": {"r²SCAN+rVV10": 4.27, "HSE06-D3(BJ)": 5.01}}, "the bound molecule": {"bonded_neighbours_Å": {"H111": "O81 0.97", "H116": "O115 0.98", "Ru118": "10 C at 2.16 to 2.20", "C123": "H132 1.08, C124 1.43, C120 1.44, Ru118 2.17"}, "bader_charges_e": {"H111": 0.62, "H116": 0.6, "Ru118": 0.64, "C123": -0.17, "sum over the atoms from the gas": 0.11}, "gap_eV": {"r²SCAN+rVV10": 0.99, "HSE06-D3(BJ)": 2.13}, "dipole_e_Å": 0.65}}, "vibrations": {"method": "r²SCAN+rVV10, harmonic, with imaginary wavenumbers written as negative", "moving_atoms": "C14H18Ru", "zero_point_energy_less_the_reactants_eV": 0.03, "wavenumbers_per_cm": [3234, 3229, 3228, 3220, 3215, 3210, 3207, 3199, 3108, 3107, 3104, 3096, 3037, 3035, 3030, 3022, 2993, 2970, 1502, 1501, 1492, 1488, 1484, 1479, 1469, 1463, 1422, 1407, 1401, 1395, 1393, 1390, 1377, 1368, 1336, 1327, 1288, 1284, 1248, 1240, 1221, 1212, 1092, 1091, 1074, 1073, 1066, 1061, 1055, 1052, 1037, 1027, 990, 988, 920, 918, 909, 907, 888, 873, 861, 854, 845, 839, 829, 825, 787, 786, 644, 638, 619, 617, 600, 596, 480, 452, 436, 419, 398, 392, 381, 344, 274, 271, 246, 224, 187, 181, 130, 114, 81, 77, 67, 53, 44, 40, 32, 28, 22]}, "positions_Å": "O81 5.78 11.16 15.64; H111 6.67 11.19 16.04; O115 12.18 9.21 16.82; H116 11.52 9.82 17.20; Ru118 10.10 11.65 18.10; C119 9.16 10.17 16.78; C120 8.18 10.65 17.71; C121 7.35 9.82 18.65; C122 7.99 8.49 19.02; C123 8.06 12.07 17.50; C124 8.96 12.45 16.45; C125 9.64 11.28 16.01; H126 9.45 9.14 16.66; H127 7.15 10.41 19.55; H128 6.38 9.64 18.18; H129 8.11 7.86 18.14; H130 7.36 7.95 19.73; H131 8.97 8.64 19.46; H132 7.41 12.73 18.05; H133 9.10 13.45 16.07; H134 10.39 11.23 15.23; C135 11.62 13.10 18.71; C136 10.63 12.99 19.74; C137 9.77 14.10 20.27; C138 9.44 15.19 19.26; C139 10.65 11.64 20.21; C140 11.64 10.92 19.48; C141 12.24 11.82 18.55; H142 11.85 13.98 18.13; H143 8.85 13.66 20.68; H144 10.29 14.55 21.13; H145 8.93 14.76 18.39; H146 10.33 15.70 18.91; H147 8.79 15.94 19.70; H148 10.02 11.25 21.00; H149 11.91 9.88 19.62; H150 13.03 11.58 17.85"}, "reactions": [{"sort": "exchange of its EtCp with the face's O–H", "equation": "O–H* + Ru(EtCp)₂ → O–Ru(EtCp)* + EtCpH", "reacting_bonds": {"where_the_path's_search_began": "at an OH bonded to one Ti, with that group's own hydrogen", "bonds_to_form": ["H116–C135", "Ru118–O115"], "bonds_to_break": ["O115–H116"], "bonds_free_to_break_or_stay": ["Ru118–C135", "Ru118–C136", "Ru118–C139", "Ru118–C140", "Ru118–C141"]}, "outcome": "One saddle was found on the path. DFT relaxed another start at this site to a minimum with the by-product still adsorbed, and that gives the products on the surface. No way to it was joined.", "values": [{"quantity": "barrier, from the bound molecule to the highest saddle", "eV": {"r²SCAN+rVV10": 1.66, "HSE06-D3(BJ)": 1.82, "optB88-vdW": 1.47, "rev-vdW-DF2": 1.55}, "agreement": "The slab's 4 methods with dispersion span 0.35 eV, or 21% of r²SCAN+rVV10's value."}, {"quantity": "energy of the highest saddle, from the reactants apart", "eV": {"r²SCAN+rVV10": 0.4, "HSE06-D3(BJ)": 0.34, "optB88-vdW": 0.03, "rev-vdW-DF2": 0.45}, "agreement": "The slab's 4 methods with dispersion agree on the sign, and span 0.42 eV, or 105% of r²SCAN+rVV10's value."}, {"quantity": "reaction energy with all the products on the surface, from the reactants apart", "eV": {"r²SCAN+rVV10": -0.42, "HSE06-D3(BJ)": -0.4, "optB88-vdW": -0.79, "rev-vdW-DF2": -0.36}, "agreement": "The slab's 4 methods with dispersion agree on the sign, and span 0.43 eV, or 102% of r²SCAN+rVV10's value."}, {"quantity": "reaction energy with the by-product in the gas, from the reactants apart"}, {"quantity": "desorption energy of the by-product, which includes the surface's relaxation afterwards, with no barrier searched for", "eV": {"r²SCAN+rVV10": 1.53, "HSE06-D3(BJ)": 1.63, "optB88-vdW": 1.71, "rev-vdW-DF2": 1.51}, "agreement": "The slab's 4 methods with dispersion agree on the sign, and span 0.20 eV, or 13% of r²SCAN+rVV10's value."}], "states": [{"state": "the path's start", "is": "a minimum", "energy_eV": -1.22, "lengths_Å": {"H116–C135": 2.39, "Ru118–O115": 3.45, "O115–H116": 0.98, "Ru118–C135": 2.2, "Ru118–C136": 2.2, "Ru118–C139": 2.17, "Ru118–C140": 2.17, "Ru118–C141": 2.18}, "bonded_neighbours_Å": {"O115": "H116 0.98, Ti100 1.77", "H116": "O115 0.98", "Ru118": "10 C at 2.17 to 2.20", "C135": "H142 1.08, C141 1.43, C136 1.43, Ru118 2.20", "C136": "C135 1.43, C139 1.44, C137 1.50, Ru118 2.20", "C139": "H148 1.08, C140 1.43, C136 1.44, Ru118 2.17", "C140": "H149 1.08, C141 1.43, C139 1.43, Ru118 2.17", "C141": "H150 1.08, C140 1.43, C135 1.43, Ru118 2.18"}, "bader_charges_e": {"O115": -1.16, "H116": 0.6, "Ru118": 0.64, "C135": -0.14, "C136": -0.12, "C139": -0.16, "C140": -0.11, "C141": -0.13, "sum over the atoms from the gas": 0.1}, "gap_eV": {"r²SCAN+rVV10": 0.99, "HSE06-D3(BJ)": 2.11}, "dipole_e_Å": 0.69}, {"state": "the saddle", "is": "a saddle", "energy_eV": 0.4, "lengths_Å": {"Ru118–O115": 2.92, "O115–H116": 1.98, "Ru118–C135": 2.41, "Ru118–C136": 2.21, "Ru118–C139": 2.2, "Ru118–C140": 2.21, "Ru118–C141": 2.21}, "angles_deg": {"O115–H116–C135": 154, "Ru118–C135–H116": 80, "H116–O115–Ru118": 57, "C135–Ru118–O115": 68, "C136–Ru118–O115": 92, "C139–Ru118–O115": 127, "C140–Ru118–O115": 123, "C141–Ru118–O115": 86}, "imaginary_wavenumber_per_cm": 174, "bonded_neighbours_Å": {"O115": "Ti100 1.66", "H116": "C135 1.11", "Ru118": "10 C at 2.13 to 2.41", "C136": "C139 1.41, C137 1.49, C135 1.51, Ru118 2.21", "C139": "H148 1.08, C136 1.41, C140 1.43, Ru118 2.20", "C140": "H149 1.08, C141 1.40, C139 1.43, Ru118 2.21", "C141": "H150 1.08, C140 1.40, C135 1.50, Ru118 2.21"}, "bader_charges_e": {"O115": -1.0, "H116": 0.14, "Ru118": 0.78, "C135": -0.07, "C136": -0.11, "C139": -0.09, "C140": -0.07, "C141": -0.1}, "gap_eV": {"r²SCAN+rVV10": 1.9, "HSE06-D3(BJ)": 3.06}, "dipole_e_Å": 1.32}, {"state": "the path's end", "is": "a minimum", "energy_eV": -0.29, "lengths_Å": {"H116–C135": 1.09, "Ru118–O115": 2.09, "O115–H116": 2.31, "Ru118–C135": 2.76, "Ru118–C136": 2.24, "Ru118–C139": 2.15, "Ru118–C140": 2.18, "Ru118–C141": 2.3}, "bonded_neighbours_Å": {"O115": "Ti100 1.70, Ru118 2.09", "H116": "C135 1.09", "Ru118": "O115 2.09, 9 C at 2.15 to 2.30", "C135": "H116 1.09, H142 1.10, C141 1.51, C136 1.52", "C136": "C139 1.42, C137 1.49, C135 1.52, Ru118 2.24", "C139": "H148 1.08, C136 1.42, C140 1.44, Ru118 2.15", "C140": "H149 1.08, C141 1.40, C139 1.44, Ru118 2.18", "C141": "H150 1.08, C140 1.40, C135 1.51, Ru118 2.30"}, "bader_charges_e": {"O115": -1.02, "H116": 0.06, "Ru118": 0.91, "C135": 0.05, "C136": -0.09, "C139": -0.11, "C140": -0.1, "C141": -0.1}, "gap_eV": {"r²SCAN+rVV10": 1.19, "HSE06-D3(BJ)": 2.19}, "dipole_e_Å": 1.25}, {"state": "the surface after the step", "is": "a minimum", "lengths_Å": {"Ru118–O115": 2.05}, "bonded_neighbours_Å": {"O115": "Ti100 1.73, Ru118 2.05", "Ru118": "O115 2.05, O89 2.16, O102 2.31, C123 2.13, C119 2.13, C120 2.13, C125 2.14, C124 2.17"}, "bader_charges_e": {"O115": -1.0, "Ru118": 0.86}, "gap_eV": {"r²SCAN+rVV10": 1.08, "HSE06-D3(BJ)": 2.2}, "band_edges_from_the_vacuum_eV": {"r²SCAN+rVV10": {"highest_filled": -5.03, "lowest_empty": -3.94}, "HSE06-D3(BJ)": {"highest_filled": -5.74, "lowest_empty": -3.54}}, "dipole_e_Å": 0.85, "other_bonds_since_the_reactants": "O89–Ru118 and O102–Ru118 formed"}, {"state": "the leaving gas", "is": "a molecule of C₇H₁₀", "lengths_Å": {"H116–C135": 1.1}, "bonded_neighbours_Å": {"H116": "C135 1.10", "C135": "H142 1.10, H116 1.10, C141 1.50, C136 1.50", "C136": "C139 1.35, C137 1.49, C135 1.50", "C139": "H148 1.08, C136 1.35, C140 1.46", "C140": "H149 1.08, C141 1.35, C139 1.46", "C141": "H150 1.08, C140 1.35, C135 1.50"}, "bader_charges_e": {"H116": 0.02, "C135": 0.01, "C136": -0.04, "C139": -0.05, "C140": -0.04, "C141": -0.05}, "homo_lumo_gap_eV": {"r²SCAN+rVV10": 3.97, "HSE06-D3(BJ)": 4.78}}, {"state": "the products together on the surface", "bonded_neighbours_Å": {"O115": "Ti100 1.70, Ru118 2.07", "H116": "C135 1.09", "Ru118": "O115 2.07, 9 C at 2.15 to 2.26", "C135": "H116 1.09, H142 1.10, C141 1.51, C136 1.52", "C136": "C139 1.41, C137 1.50, C135 1.52, Ru118 2.26", "C139": "H148 1.08, C136 1.41, C140 1.44, Ru118 2.15", "C140": "H149 1.08, C141 1.41, C139 1.44, Ru118 2.16", "C141": "H150 1.08, C140 1.41, C135 1.51, Ru118 2.26"}, "bader_charges_e": {"O115": -1.01, "H116": 0.03, "Ru118": 0.91, "C135": 0.07, "C136": -0.09, "C139": -0.11, "C140": -0.1, "C141": -0.1}, "gap_eV": {"r²SCAN+rVV10": 1.1, "HSE06-D3(BJ)": 2.11}, "dipole_e_Å": 1.1}], "vibrations_at_its_top": {"method": "r²SCAN+rVV10, harmonic, with imaginary wavenumbers written as negative", "moving_atoms": "C14H19ORu", "zero_point_energy_less_the_reactants_eV": 0.02, "wavenumbers_per_cm": [3279, 3226, 3224, 3218, 3210, 3207, 3202, 3113, 3112, 3105, 3104, 3044, 3036, 3032, 3029, 2997, 2980, 2941, 2827, 1507, 1502, 1498, 1491, 1488, 1478, 1469, 1452, 1448, 1419, 1408, 1403, 1394, 1389, 1380, 1363, 1340, 1327, 1301, 1291, 1264, 1241, 1237, 1226, 1198, 1100, 1093, 1092, 1089, 1073, 1071, 1060, 1052, 1044, 1029, 994, 973, 959, 942, 932, 918, 900, 890, 883, 880, 863, 839, 830, 820, 800, 783, 772, 756, 633, 605, 598, 590, 561, 467, 446, 424, 414, 397, 352, 348, 337, 275, 259, 255, 230, 226, 214, 190, 179, 153, 118, 100, 81, 71, 64, 52, 46, 37, 30, 25, -184]}, "positions_Å": {"the saddle": "Ti100 -0.43 8.36 15.48; O115 -0.93 9.27 16.78; H116 -2.66 10.08 16.27; Ru118 -2.00 11.68 18.04; C119 -1.34 12.78 19.74; C120 -1.54 11.42 20.19; C121 -2.45 10.94 21.27; C122 -3.56 11.90 21.65; C123 -0.66 10.62 19.42; C124 0.12 11.46 18.55; C125 -0.28 12.80 18.77; H126 -1.87 13.65 20.11; H127 -2.86 9.97 20.97; H128 -1.83 10.74 22.16; H129 -3.16 12.85 22.02; H130 -4.18 11.47 22.44; H131 -4.21 12.11 20.80; H132 -0.62 9.54 19.43; H133 0.85 11.13 17.83; H134 0.11 13.67 18.25; C135 -3.39 10.92 16.23; C136 -4.08 11.12 17.55; C137 -4.84 10.05 18.27; C138 -4.17 8.68 18.22; C139 -4.03 12.48 17.88; C140 -3.19 13.17 16.94; C141 -2.70 12.23 16.02; H142 -4.08 10.62 15.42; H143 -5.00 10.36 19.31; H144 -5.84 9.96 17.83; H145 -3.16 8.72 18.66; H146 -4.06 8.33 17.20; H147 -4.76 7.94 18.76; H148 -4.53 12.95 18.71; H149 -2.95 14.22 16.96; H150 -2.04 12.45 15.19", "the surface after the step": "Ti100 -0.55 8.42 15.31; O115 -1.08 9.70 16.34; Ru118 0.64 10.02 17.39; C119 0.01 10.76 19.29; C120 -0.15 9.32 19.25; C121 -1.42 8.55 19.38; C122 -2.68 9.37 19.16; C123 1.15 8.76 19.03; C124 2.12 9.82 18.97; C125 1.41 11.04 19.11; H126 -0.77 11.48 19.43; H127 -1.39 7.71 18.67; H128 -1.43 8.10 20.38; H129 -2.78 10.15 19.91; H130 -3.56 8.73 19.23; H131 -2.67 9.83 18.17; H132 1.37 7.70 18.92; H133 3.18 9.71 18.83; H134 1.84 12.03 19.06"}}, {"sort": "scission of its Ru–EtCp bond", "equation": "Ru(EtCp)₂ → Ru(EtCp)* + EtCp*", "reacting_bonds": {"where_the_path's_search_began": "with the molecule's Ru brought to an O atom bonded to two Ti, and its C to a Ti atom bonded to five O, across the bond between those", "bonds_to_form": ["Ru118–O38", "C119–Ti28"], "bonds_to_break": ["Ru118–C119", "Ru118–C120", "Ru118–C123", "Ru118–C124", "Ru118–C125"], "bonds_free_to_break_or_stay": ["O38–Ti28"]}, "outcome": "Three saddles were found on the path. The product has a lower form, which a learned potential found and DFT relaxed, and the way to it wasn't calculated. The reaction energy is that form's.", "doubts": ["Some of these results are doubtful; see the notes after them."], "values": [{"quantity": "barrier, from the bound molecule to the highest saddle", "eV": {"r²SCAN+rVV10": 3.08, "HSE06-D3(BJ)": 3.41, "optB88-vdW": 3.03, "rev-vdW-DF2": 3.1}, "agreement": "The slab's 4 methods with dispersion span 0.38 eV, or 12% of r²SCAN+rVV10's value."}, {"quantity": "energy of the highest saddle, from the reactants apart", "eV": {"r²SCAN+rVV10": 1.82, "HSE06-D3(BJ)": 1.93, "optB88-vdW": 1.59, "rev-vdW-DF2": 2.01}, "agreement": "The slab's 4 methods with dispersion agree on the sign, and span 0.42 eV, or 23% of r²SCAN+rVV10's value."}, {"quantity": "reaction energy with all the products on the surface, from the reactants apart", "eV": {"r²SCAN+rVV10": 0.53, "HSE06-D3(BJ)": 0.58, "optB88-vdW": 0.27, "rev-vdW-DF2": 0.74}, "agreement": "The slab's 4 methods with dispersion agree on the sign, and span 0.47 eV, or 89% of r²SCAN+rVV10's value."}], "notes": ["Where two minima follow each other on the path, the saddle between them wasn't located. They can differ in conformation or in bonding."], "states": [{"state": "saddle 2", "is": "a saddle", "energy_eV": 1.82, "lengths_Å": {"Ru118–O38": 2.18, "C119–Ti28": 3.36, "Ru118–C119": 4.69, "Ru118–C120": 4.48, "Ru118–C123": 3.21, "Ru118–C124": 2.41, "Ru118–C125": 3.67, "O38–Ti28": 1.9}, "angles_deg": {"C119–Ru118–O38": 73, "C120–Ru118–O38": 65, "C123–Ru118–O38": 65, "C124–Ru118–O38": 76, "C125–Ru118–O38": 80, "Ti28–O38–Ru118": 86, "Ru118–C119–Ti28": 36, "O38–Ti28–C119": 116}, "imaginary_wavenumber_per_cm": 37, "bonded_neighbours_Å": {"Ti28": "O89 1.76, O38 1.90, O102 2.00, O112 2.14, C124 2.22, C125 2.64", "O38": "Ti67 1.83, Ti28 1.90, Ru118 2.18", "Ru118": "H133 1.92, C141 2.11, C139 2.13, C140 2.13, C135 2.13, C136 2.15, C124 2.41, O38 2.18, O112 2.23", "C119": "H126 1.08, C125 1.39, C120 1.42", "C120": "C123 1.38, C119 1.42, C121 1.50", "C123": "H132 1.08, C120 1.38, C124 1.45", "C124": "H133 1.13, C123 1.45, C125 1.45, Ti28 2.22, Ru118 2.41", "C125": "H134 1.08, C119 1.39, C124 1.45, Ti28 2.64"}, "bader_charges_e": {"Ti28": 2.19, "O38": -1.17, "Ru118": 0.83, "C119": -0.07, "C120": -0.03, "C123": -0.08, "C124": -0.42, "C125": -0.11, "sum over the atoms from the gas": 0.33}, "gap_eV": {"r²SCAN+rVV10": 1.79, "HSE06-D3(BJ)": 2.72}, "dipole_e_Å": 1.36, "other_bonds_since_the_reactants": "O112–Ru118 and Ru118–H133 formed, and O14–Ti28 parted"}, {"state": "the settled product", "bonded_neighbours_Å": {"Ti28": "O89 1.83, O38 1.96, O102 2.09, O112 2.12, C125 2.36, C124 2.39, C119 2.41, C123 2.41, C120 2.44", "O38": "Ti67 1.82, Ti28 1.96, Ru118 2.32", "Ru118": "C139 2.10, C136 2.11, C140 2.13, C141 2.14, C135 2.14, O81 2.13, O24 2.18, O38 2.32", "C119": "H126 1.08, C125 1.41, C120 1.41, Ti28 2.41", "C120": "C119 1.41, C123 1.42, C121 1.50, Ti28 2.44", "C123": "H132 1.08, C124 1.41, C120 1.42, Ti28 2.41", "C124": "H133 1.08, C123 1.41, C125 1.42, Ti28 2.39", "C125": "H134 1.08, C119 1.41, C124 1.42, Ti28 2.36"}, "bader_charges_e": {"Ti28": 2.18, "O38": -1.16, "Ru118": 0.87, "C119": -0.13, "C120": -0.12, "C123": -0.13, "C124": -0.12, "C125": -0.15}, "gap_eV": {"r²SCAN+rVV10": 1.47, "HSE06-D3(BJ)": 2.6}, "dipole_e_Å": 1.12}], "notes_on_the_results": {"doubts": ["Ru118–C124 parted between intermediate 4 and intermediate 5, where no saddle was located, so the saddles given are those of other parts of the step.", "The path's start lies 1.14 eV above the reactants apart. No path up to it was converged, so a higher saddle may lie there.", "At the path's start Ru118–C119, Ru118–C120 and Ru118–C125 parted already. No saddle was located for that, and one may lie higher.", "At saddle 2 none of the step's own bonds is clearly forming or breaking: each is either well beyond a bond's length or little changed by the unstable mode, in which H132 moves most. So it's either a very loose saddle or that of another motion on the way, such as a group's turning. Values that rest on it are this path's, and a better path may lie lower."]}}], "rates": {"about": "Rates are by transition-state theory, from each named method's energies on r²SCAN+rVV10's structures, with a value for each temperature. The spread is the range of the methods' logarithms. rev-vdW-DF2 and optB88-vdW are close kin, so their agreement shows little. Gases are ideal, with their translation, rigid rotation, symmetry number and spin. Calculated vibrations are r²SCAN+rVV10's harmonic ones, of the whole molecule and of the surface's light atoms that it engages. A small imaginary one counts as real, and any under 50 cm⁻¹ is raised to that. Estimated vibrations come from a rule of ours, which turns a gas's rigid motions into soft vibrations and is fitted to calculated ones, so their prefactors are only typical ones. On 919 calculated states, most of them outside that fit, it misses the free energy's thermal part by 12% on average (about 13-fold in a rate at 280 °C), and by far more with bulky ligands, so it's shifted to match a like calculated state where there is one. Every site is taken to cover 0.2 nm², to match the calculated one, to ignore its neighbours and to trap each molecule that strikes it while it's empty. Desorption follows from that by detailed balance. “At once” marks a constant over kT/h, about 10¹³ s⁻¹, where this theory fails and no spread is given. A reaction's rate is how fast an unreacted site is converted for good, if that were its only reaction. A product can fall back until its by-product leaves, or until a further step uses it up, which is assumed to take a second. Only the time that a site spends unreacted is counted, so a rate can exceed that step's. The rate includes the wait for a molecule, so it can't exceed the collisions, and methods that all reach that limit may still differ on the barrier. Tunnelling, other conformers and a weakly bound molecule's free gliding are left out, so the spread isn't the whole error. These are single steps on an ideal face, and not rates of growth.", "celsius": [150, 250, 350, 450], "gas_pressure_Pa": 10, "log10_collisions_with_a_site_per_second": [4.2, 4.1, 4.1, 4.1], "the_whole_molecule": {"vibrations": "calculated", "entropy_of_adsorption_J_per_mol_K_at_250_C_and_1_bar": -184, "desorption": {"log10_prefactor_per_second_at_250_C": 17.5, "arrhenius_activation_energy_eV_at_250_C": {"r²SCAN+rVV10": 1.14, "rev-vdW-DF2": 0.98, "optB88-vdW": 1.33, "HSE06-D3(BJ)": 1.36}, "log10_rate_constant_per_second": {"r²SCAN+rVV10": [3.9, 6.6, 8.3, 9.5], "rev-vdW-DF2": [5.8, 8.1, 9.6, 10.7], "optB88-vdW": [1.7, 4.8, 6.8, 8.3], "HSE06-D3(BJ)": [1.3, 4.4, 6.5, 8.0], "spread": [4.5, 3.7, 3.1, 2.7]}}, "log10_share_of_sites_taken_if_it_did_not_react": {"r²SCAN+rVV10": [-0.2, -2.4, -4.2, -5.5], "rev-vdW-DF2": [-1.7, -4.0, -5.5, -6.6], "optB88-vdW": [0.0, -0.7, -2.7, -4.2], "HSE06-D3(BJ)": [0.0, -0.5, -2.4, -3.9], "spread": [1.7, 3.5, 3.1, 2.7]}}, "reactions": [{"equation": "O–H* + Ru(EtCp)₂ → O–Ru(EtCp)* + EtCpH", "vibrations": "calculated", "over_its_transition_state_from_the_bound_molecule": {"log10_prefactor_per_second_at_250_C": 12.0, "arrhenius_activation_energy_eV_at_250_C": {"r²SCAN+rVV10": 1.64, "rev-vdW-DF2": 1.53, "optB88-vdW": 1.45, "HSE06-D3(BJ)": 1.8}, "log10_rate_constant_per_second": {"r²SCAN+rVV10": [-7.5, -3.8, -1.2, 0.6], "rev-vdW-DF2": [-6.2, -2.7, -0.3, 1.4], "optB88-vdW": [-5.2, -1.9, 0.3, 1.9], "HSE06-D3(BJ)": [-9.4, -5.3, -2.5, -0.5], "spread": [4.2, 3.4, 2.8, 2.4]}}, "log10_reverse_rate_constant_per_second": {"r²SCAN+rVV10": [3.8, 5.6, 6.9, 7.7], "rev-vdW-DF2": [3.9, 5.7, 6.9, 7.8], "optB88-vdW": [3.9, 5.7, 6.9, 7.8], "HSE06-D3(BJ)": [4.8, 6.4, 7.5, 8.3], "spread": [1.0, 0.8, 0.6, 0.6]}, "desorption_of_its_by_product": {"log10_prefactor_per_second_at_250_C": 18.3, "arrhenius_activation_energy_eV_at_250_C": {"r²SCAN+rVV10": 1.41, "rev-vdW-DF2": 1.38, "optB88-vdW": 1.58, "HSE06-D3(BJ)": 1.5}, "log10_rate_constant_per_second": {"r²SCAN+rVV10": [1.5, 4.7, 6.9, 8.4], "rev-vdW-DF2": [1.8, 4.9, 7.1, 8.6], "optB88-vdW": [-0.6, 3.0, 5.4, 7.2], "HSE06-D3(BJ)": [0.4, 3.8, 6.1, 7.8], "spread": [2.4, 1.9, 1.7, 1.4]}}, "log10_chance_that_a_colliding_molecule_reacts_before_it_leaves": {"r²SCAN+rVV10": [-13.8, -11.3, -9.8, -9.0], "rev-vdW-DF2": [-14.1, -11.6, -10.2, -9.4], "optB88-vdW": [-10.8, -9.4, -8.0, -7.1], "HSE06-D3(BJ)": [-14.9, -12.3, -10.4, -9.2], "spread": [4.1, 2.9, 2.4, 2.3]}, "log10_rate_per_site_per_second_if_it_were_the_only_reaction": {"r²SCAN+rVV10": [-10.0, -7.2, -5.7, -5.0], "rev-vdW-DF2": [-10.0, -7.5, -6.1, -5.3], "optB88-vdW": [-9.0, -5.4, -3.9, -3.0], "HSE06-D3(BJ)": [-13.7, -8.4, -6.3, -5.1], "spread": [4.7, 3.0, 2.4, 2.3]}}, {"equation": "Ru(EtCp)₂ → Ru(EtCp)* + EtCp*", "note": "By r²SCAN+rVV10 at 350 °C its product mostly falls back, so its rate rests on the assumed further step, and would be higher if that is quicker.", "vibrations": "calculated and estimated", "over_its_transition_state_from_the_bound_molecule": {"log10_prefactor_per_second_at_250_C": 12.0, "log10_rate_constant_per_second": {"r²SCAN+rVV10": [-24.4, -17.4, -12.7, -9.3], "rev-vdW-DF2": [-24.7, -17.7, -12.9, -9.5], "optB88-vdW": [-23.8, -17.0, -12.3, -9.0], "HSE06-D3(BJ)": [-28.3, -20.6, -15.4, -11.6], "spread": [4.5, 3.6, 3.1, 2.6]}}, "log10_rate_per_site_per_second_if_it_were_the_only_reaction": {"r²SCAN+rVV10": [-24.6, -20.3, -19.2, -18.6], "rev-vdW-DF2": [-26.4, -22.2, -20.9, -20.0], "optB88-vdW": [-23.8, -18.0, -17.1, -16.8], "HSE06-D3(BJ)": [-28.3, -21.2, -19.6, -18.9], "spread": [4.5, 4.2, 3.8, 3.2]}}]}, "notes_on_the_results": {"doubts": ["This is one patch of 1.5 nm² of one glass, whose sites differ from each other and from other patches'. It has a hollow about 5 Å deep. In r²SCAN+rVV10 its three water molecules gain 1.35, 1.05 and 0.44 eV in turn, so the last is too weakly bound to stay even in moist air, and the second would probably desorb in a hot, dry reactor."]}, "run_times": ["placing of the adsorbate's starts, by geometry alone: 7 s on 4 vCPUs (Intel Xeon).", "relaxations with a learned potential, and not DFT, 2 runs (150 atoms): 3 to 70 s each on one shared H100.", "anneals by molecular dynamics, and relaxations with a learned potential, and not DFT, 4 runs (133 to 150 atoms): 32 to 72 s each on one shared H100.", "search for poses with the learned potential PET-MAD-S 1.6.0 and D3 (150 atoms): 1,970 s on 16 vCPUs (AMD EPYC).", "r²SCAN+rVV10 relaxation, with the learned potential PET-MAD choosing the steps, 18 runs (117 to 150 atoms): 57 to 363 s each on 16 vCPUs (AMD EPYC).", "r²SCAN+rVV10 single point, with a search for lower electronic states, 33 runs (117 to 150 atoms): 96 to 488 s each on 16 vCPUs (AMD EPYC, Intel Xeon).", "r²SCAN+rVV10 relaxation of a molecule in the DFT code, with the learned potential PET-MAD choosing the steps, 2 runs (33 atoms): 48 to 336 s each on 16 vCPUs (AMD EPYC).", "r²SCAN+rVV10 single point of a molecule in the DFT code, with a search for lower electronic states (33 atoms): 36 s on 16 vCPUs (AMD EPYC).", "search for the step's paths with the learned potential PET-MAD and D3(BJ), 2 runs (150 atoms): 7,219 to 14,859 s each on 16 vCPUs (AMD EPYC).", "first guesses at the step's saddles with the learned potential PET-MAD and D3(BJ), 2 runs (150 atoms): 554 to 642 s each on 16 vCPUs (AMD EPYC).", "searches for saddles and their ends with a learned potential, and not DFT, 6 runs (150 atoms): 23 to 443 s each on one shared H100.", "turning groups about their bonds, with no energies, 2 runs: 2 s each on 4 vCPUs (AMD EPYC).", "checks of the proposed structures with the learned potential PET-MAD and D3(BJ), 2 runs (150 atoms): 364 to 540 s each on 8 vCPUs (AMD EPYC, Intel Xeon).", "r²SCAN+rVV10 search for saddles and their ends in the DFT code, with the learned potential PET-MAD choosing the steps, 3 runs (150 atoms): 1,092 to 11,899 s each on 16 vCPUs (AMD EPYC).", "r²SCAN+rVV10 relaxation of a molecule in the DFT code, with the learned potential PET-MAD choosing the steps, 2 runs (17 atoms): 35 to 43 s each on 8 vCPUs (AMD EPYC).", "r²SCAN+rVV10 single point of a molecule in the DFT code, with a search for lower electronic states, 2 runs (17 atoms): 42 to 76 s each on 8 vCPUs (AMD EPYC).", "rev-vdW-DF2 single point, with a search for lower electronic states, 5 runs (117 to 150 atoms): 49 to 115 s each on 16 vCPUs (AMD EPYC).", "optB88-vdW single point, with a search for lower electronic states, 5 runs (117 to 150 atoms): 76 to 134 s each on 16 vCPUs (AMD EPYC, Intel Xeon).", "HSE06-D3(BJ) single point, with a search for lower electronic states, 4 runs (117 to 150 atoms): 17 to 29 s each on one H200.", "rev-vdW-DF2 single point of a molecule in the DFT code, with a search for lower electronic states (33 atoms): 32 s on 16 vCPUs (AMD EPYC).", "optB88-vdW single point of a molecule in the DFT code, with a search for lower electronic states (33 atoms): 22 s on 16 vCPUs (AMD EPYC).", "HSE06-D3(BJ) single point of a molecule in the DFT code, with a search for lower electronic states (33 atoms): 10 s on one H200.", "rev-vdW-DF2 single point of a molecule in the DFT code, with a search for lower electronic states, 2 runs (17 atoms): 34 to 38 s each on 8 vCPUs (AMD EPYC, Intel Xeon).", "optB88-vdW single point of a molecule in the DFT code, with a search for lower electronic states, 2 runs (17 atoms): 38 to 43 s each on 8 vCPUs (Intel Xeon).", "HSE06-D3(BJ) single point of a molecule in the DFT code, with a search for lower electronic states, 2 runs (17 atoms): 34 to 50 s each on 8 vCPUs (AMD EPYC).", "rev-vdW-DF2 single points on 4 structures in the DFT code, with a search for lower electronic states, 2 runs (150 atoms): 331 to 414 s each on 16 vCPUs (AMD EPYC).", "optB88-vdW single points on 4 structures in the DFT code, with a search for lower electronic states, 2 runs (150 atoms): 363 to 612 s each on 16 vCPUs (AMD EPYC, Intel Xeon).", "HSE06-D3(BJ) single points on 4 structures in the DFT code, with a search for lower electronic states (150 atoms): 104 s on one H100.", "r²SCAN+rVV10 search for saddles and their ends in the DFT code, with the learned potential PET-MAD choosing the steps, 3 runs (150 atoms): 416 to 723 s each on one H200.", "ωB97M-V single point, with a search for lower electronic states (150 atoms): 103 s on one H200.", "rev-vdW-DF2 single points on 5 structures in the DFT code, with a search for lower electronic states (150 atoms): 479 s on 16 vCPUs (AMD EPYC).", "optB88-vdW single points on 5 structures in the DFT code, with a search for lower electronic states (150 atoms): 505 s on 16 vCPUs (AMD EPYC).", "HSE06-D3(BJ) single points on 5 structures in the DFT code, with a search for lower electronic states (150 atoms): 115 s on one H200.", "HSE06-D3(BJ) single points on 4 structures in the DFT code, with a search for lower electronic states (150 atoms): 87 s on one H200.", "r²SCAN+rVV10 force constants by finite differences in the DFT code, 17 runs (33 to 150 atoms): 259 to 3,686 s each on 16 vCPUs (AMD EPYC, Intel Xeon).", "r²SCAN+rVV10 force constants by finite differences in the DFT code (17 atoms): 759 s on 8 vCPUs (AMD EPYC).", "HSE06-D3(BJ) single point, with a search for lower electronic states (150 atoms): 570 s on 16 vCPUs (AMD EPYC)."]}